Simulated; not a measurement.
{"formula": "LaGaO3", "space_group": "Pnma", "property": "barrier to an ion's migration", "of": {"ion": "O", "charge": -2, "mechanism": "vacancy", "path": "the easiest"}, "method": {"name": "r²SCAN in a supercell, on paths from nudged elastic bands in the learned potential PET-MAD", "program": "The DFT code, with UPET 0.3.1 and ASE 3.30 for the paths", "known_error": "For doubly charged ions in crystals without moments we have compared only four barriers with measurements, which plain r²SCAN missed by 0.1 to 0.3 eV, three of them too low."}, "notes": ["The barrier is the least energy, above the lowest form of one isolated vacancy, at which the hops that were found join into an endless path. The energy to make the vacancy, its binding to other defects, and zero-point motion are left out.", "The supercell has 80 atoms and repeats every 11.0 Å, with the crystal's lattice held. The vacancy is made by removing O²⁻, against a uniform background charge, so no polaron goes with it.", "The potential's own figures and the size corrections come from structures that the learned potential PET-MAD relaxed and DFT didn't. The potential was trained on r²SCAN, and has no notion of charge.", "Each energy has its own size correction, for the strain between the defect and its periodic copies, which the potential finds in a cell of 320 atoms. By a sum over point charges, the charge's interaction with its copies makes the barrier too high by about 0.5 eV divided by the static permittivity, which wasn't calculated.", "The limiting hop is that of DFT's path, and needn't be the one that sets the potential's own barrier.", "An element's sites are numbered in the order in which the structure lists them.", "The search follows a limited number of forms and hops, and can miss a lower path.", "Fixed settings of the search for hops, unless a run says otherwise: BFGS relaxes the defect's forms to 0.015 eV/Å or for 150 steps, whichever comes first. Each hop is first relaxed halfway along, in up to 5 of the roomiest ways past the atoms in between. Only hops that may bear on a barrier, and a few more, get a band, by one of those ways. Another way gets one only if its middle lies below that band's top, so a lower way can be missed. A band starts with 5 to 9 images between its ends, and has springs of 1 eV/Å² and the improved tangent. FIRE moves it to 0.3 eV/Å or for 25 steps, and then, with its top image climbing and looser limits for the others, to 0.04 eV/Å or for 80 steps. A band that passes a resting place is split there. A top image that hasn't settled is then moved on its own, by BFGS. A hop is given up if its ends relax to other places, if over 0.12 eV/Å is left on its top image, or if an atom jumps over 2.2 Å between images. In a larger cell BFGS relaxes each form and saddle to 0.01 eV/Å or for 110 steps, with a saddle kept from moving along its unstable mode, or along its band if none is found. It counts as lost there if its fastest atom's distance to one of its 4 nearest neighbours changes by over 0.3 Å. Any band still running 120 minutes into the search is stopped, and so is any relaxation at 180 minutes.", "Fixed settings of the denser bands in PET-MAD: up to 12 hops that still have no saddle, and may decide the easiest path or the barrier that was asked for, get such bands from two starts, and keep the lower. Those have 7 to 35 images between their ends, whatever number the run has set, and springs of 5 eV/Å². FIRE moves them whole for up to 250 steps, and only then do their top images climb, by BFGS. They are given up 220 minutes into the search, and in this potential the search's other two limits on time are 180 minutes longer than usual.", "Fixed settings of DFT's correction of a hop: it takes up to 10 quasi-Newton steps, which start from the potential's force constants and move no atom over 0.2 Å. They end once the next is predicted to change the energy by under 0.02 eV, or 0.06 after the last that is allowed, and that change is added. A saddle whose first forces reach 0.15 eV/Å (rms) is also tested by a step off it, if any step is left.", "The remaining notes are on the crystal's structure and ground state.", "The gap in r²SCAN is typically 20 to 30% too narrow, by our tests."], "caution": "Some of these results are doubtful; see the notes after them.", "structure": {"cell": {"a": 5.501, "b": 7.782, "c": 5.523}, "sites": [["La", "4c", 0.0203, 0.25, 0.4947], ["Ga", "4a", 0, 0, 0], ["O", "4c", -0.0086, 0.25, 0.9307], ["O", "8d", 0.2262, 0.5371, 0.7267]], "relaxed_in": "r²SCAN", "starting_structure": "a measured one from the Crystallography Open Database"}, "values": {"barrier_eV": 0.34, "path_crosses_the_crystal": "along c", "hops_calculated_in_DFT": [{"between": "O2 and O2", "length_Å": 2.83, "saddle_above_the_lowest_form_eV": 0.34}, {"between": "O2 and O2", "length_Å": 2.76, "direction": "in the ac plane", "saddle_above_the_lowest_form_eV": 0.39}], "energy_above_the_lowest_form_eV": {"O2": 0.0, "O1": 0.02}, "neighbours_of_the_moving_ion": {"at_the_limiting_saddle": "1 Ga at 1.81 Å and 2 La at 2.33 Å", "nearest_other_atom_there": "O at 2.73 Å", "nearest_Ga_there_had_they_not_moved": "1.66 Å", "nearest_Ga_when_it_is_on_its_lattice_site": "2 at 1.98 Å"}, "size_correction_in_the_barrier_eV": 0.06, "by_the_learned_potential_alone": {"barrier_eV": 0.44, "energies_along_the_limiting_hop_without_size_correction_eV": [0.21, 0.23, 0.34, 0.06, 0.01, 0.25, 0.4, 0.21, 0.03, 0.08, 0.34, 0.25, 0.21], "limiting_hop_bows_by_Å": 0.3}}, "ground_state": {"method": "r²SCAN", "program": "dft", "energy_above_hull_meV_per_atom": 0, "magnetic_order": "none"}, "notes_on_the_results": {"notes": ["As the potential relaxes it, without DFT, the vacancy is lowest at O2. It is as low at O1.", "In the potential, and before any correction for the cell's size, the limiting hop has a resting place on the way, 0.39 eV below the saddle.", "On the potential's vacancy and saddle, r²SCAN found forces of 0.11 eV/Å (rms). Relaxing them in r²SCAN moved atoms by up to 0.11 Å. That took 1 step for the vacancy and 1 step for the saddle.", "Of 12 candidate hops, the potential has a finished band for 9. With no correction for the cell's size, it has the limiting hop's top at 0.40 eV. The lowest hops that this calculation left to the potential are one from O2 to O1, of 2.82 Å, with its top at 0.44 eV; one from O2 to O1, of 2.81 Å along ⟨221⟩, at 0.46 eV; one from O2 to O1, of 2.80 Å, at 0.57 eV. Those with no finished band include one from O2 to O2, of 3.31 Å along b, whose roughly relaxed middle lies at 1.88 eV.", "The limiting hop has another hump, at 0.34 eV in the potential, which DFT didn't calculate, so the barrier may be higher.", "By the potential alone, on structures that it relaxed and with its size corrections, joining hops into one network in the ac plane takes 0.01 eV more than its own easiest path.", "Joining hops into one network in all three directions takes 0.39 eV, by a calculation that rests partly on structures which only the potential relaxed.", "In the supercell the potential has 0.49 eV for the saddle that limits its own easiest path, and on the same structures, with no atom moved, a second potential, PET-OMat, has 0.55 eV."]}, "run_times": {"this_property": ["The learned potential PET-MAD, relaxations and nudged elastic bands for a vacancy's hops, then single points of the smaller cell in PET-OMat (79 atoms, at least 9 paths, minima and saddles relaxed again with 319 atoms): 17 min on 16 vCPUs (Intel Xeon).", "The learned potential PET-MAD, finite-difference Hessian to precondition DFT's steps, 4 runs (79 atoms): 70 to 98 s each on 4 vCPUs, summing to 5.3 min.", "r²SCAN single point, 7 runs (79 atoms, 1 k-point, charged cell): 15 to 27 s each on 4 vCPUs (AMD EPYC), summing to 2.7 min.", "r²SCAN single point (79 atoms, 1 k-point, charged cell): 21 s on 4 vCPUs (AMD EPYC).", "Together these used 5.1 vCPU-hours."]}}